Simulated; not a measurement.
{"fragment": "O2", "formula": "O2", "covered_by": "cymene*, 1 in the cell, or 0.6 a nm²", "abbreviations": {"cymene": "p-cymene, C10H14"}, "face": "Ru(10-15)", "about": "Part of a network of reactions for the thermal atomic layer deposition of Ru on itself. The slab was cut from the crystal at rev-vdW-DF2's lattice (a = 2.711, c = 4.276 Å), and is 7.2 Å thick, with its lowest 50% of atoms held. It has narrow (0001) terraces, between steps of both close-packed sorts. In rev-vdW-DF2's tests of this slab with Cl, CO and an adatom, a finer k-mesh than the energies' moved an energy of adsorption by up to 0.01 eV (0.6%), a wider cell (where the site was the same) by 0.01 eV (0.6%), and more held layers by 0.13 eV (7.0%), where the percentages are of those energies' mean size.", "method": "Plane-wave PAW DFT in our DFT code. rev-vdW-DF2 made the structures and vibrations, from starts that learned potentials proposed, and r²SCAN+rVV10, optB88-vdW and RPBE are single points on those structures. optB88-vdW is close kin to rev-vdW-DF2, so their agreement shows little. RPBE has no dispersion, so it binds large fragments too weakly, to the slab and to each other. A star marks what is adsorbed. Energies are electronic, with no zero-point energy unless they say so. PET-MAD ran with D3 dispersion. The slab is Ru100, with its lowest 50 atoms held, in a cell of 1.69 nm² by 25 Å, with a dipole correction. Its k-mesh is 2×2 shifted for structures and 2×2 shifted for energies, which are extrapolated from a Gaussian smearing of 0.2 eV. Each energy had a search for lower electronic states. rev-vdW-DF2's also tested for a magnet, and the other methods have spin only where it found one. In a bond or a structure the slab's atoms are marked (s) and the layer's (l), and z is from the slab's highest atom under the layer alone. Atoms count as bonded within 1.22 times the sum of their covalent radii plus 0.1 Å, and hollows of different stacking aren't told apart. Wavenumbers are with the slab held still, so by the reduced mass the stretch of a bond to one of its atoms is too low, by up to about half where that atom is much the lighter. The layer is held still too, so the stretch of a heavy atom's bond to one of its light atoms can be several times too low. The layer's copies are spectators, and whatever the equation names is added to them. Every structure has that same count, which stay whole on the slab but are arranged anew, and its energy is taken against the layer alone, as its own search arranged it, which needn't be the lowest way. What is added can squeeze the spectators into the rest of a small cell, which can cost more than on a wide face at this coverage. Only a metal atom that is added, bare or in a complex, may bond to spectators, and not if one of its ligands is their like. Any other bond to one counts as another species, and so as another step. Whether such a layer would form, or last at a process's temperature, isn't tested here.", "the_layer_alone_in_rev-vdW-DF2": {"copies_by_their_bonds": {"C to 1 Ru (×5); H to 1 Ru": 1}}, "known_errors": ["Against 9 binding energies of H, O and small molecules on Ru, Rh and Ir, derived from measurements, the mean absolute error was 0.33 eV (29% of the mean size) in rev-vdW-DF2, 0.49 (43%) in r²SCAN+rVV10, 0.33 (29%) in optB88-vdW and 0.29 (25%) in RPBE. In rev-vdW-DF2, all of them were too strong. RPBE's error is mostly that of NH₃ and two alkanes, which it binds too weakly or not at all. In rev-vdW-DF2, 7 differences between them of over 0.2 eV (0.61 on average) were 25% off, and 100% had the right sign. So rev-vdW-DF2 missed our pass mark (0.2 eV and 25%, with differences under 50% off and 85% right in sign). Trends between faces are barely tested. No measured case had a halogen, a precursor or a large ligand, or was on Mo or a compound.", "That check is of clean faces. Among spectators only two values were checked, water's binding among O on Ru and CO's barrier to burning among O on Rh (with 0.44 of a layer, against the measured 0.5), and the mean absolute error was 0.18 eV (20% of the mean size) in rev-vdW-DF2, 0.33 (37%) in r²SCAN+rVV10, 0.18 (21%) in optB88-vdW and 0.27 (30%) in RPBE. These are too few for a pass.", "A lower arrangement may exist. A fragment that is no step's reactant has seldom had such a start.", "Of 161 random states and tops on covered faces, a search twice as long from another seed found one lower by over 0.1 eV for 29 (18%), by 1.12 eV at most, and only a higher one for 25. It found one for 1 of the 2 that had none.", "In 14 random cases with no spin in the narrower cells, VASP's r²SCAN+rVV10 gave the saddles' heights over their two ends within 0.008 eV of this program's on average (1.0% of their mean size), and 0.04 eV at worst."], "search": "The learned potential PET-MAD relaxed 56 starts, and then 32 changes to the lowest. The starts brought the free molecule down onto the layer or into a hole in it, or took its poses from the clean face, so a lower form may lie behind a barrier. Some were set aside, as it broke up (11 starts); it bonded to a spectator (9 starts); a spectator broke up (1 start). Another learned potential relaxed the lowest again. DFT relaxed 4 of the proposed structures.", "reaction": "O2(g) → O2*", "its_energy_eV": {"covered": {"rev-vdW-DF2": -2.99, "r²SCAN+rVV10": -2.96, "optB88-vdW": -3.03, "RPBE": -2.27, "range": "0.76 eV, 27% of their mean size (0.07 eV without RPBE)", "signs": "agree"}}, "in_rev-vdW-DF2": {"bonded": "O to 1 Ru (×2)", "bonds_to_the_slab_Å": {"O1–Ru(s)": [1.93], "O2–Ru(s)": [1.94]}, "own_bonds_Å": {"O1–O2": 1.45}, "bader_charge_e": -0.86, "bader_charges_e": {"O1": -0.43, "O2": -0.44}, "work_function_eV": {"the_layer_alone": 4.07, "with_it": 4.35}, "wavenumbers_cm-1": "93 203 211 439 496 611", "to_the_nearest_spectators_Å": ["O2–H(l) 2.43"], "structure_Å": "O1 0.00 0.00 1.67; O2 -0.69 1.27 1.67; Ru(s) 0.76 -0.25 -0.08; Ru(s) -0.48 2.03 -0.10; H(l) 0.13 3.39 2.54"}, "notes": ["So that value says nothing of the layer's effect, and isn't given."], "doubts": ["Some of these results are doubtful; see the notes after them."], "notes_on_the_results": {"doubts": ["In rev-vdW-DF2 1 of 4 starts of O2* didn't stay as they were. The lowest of those became 2 O*, 2.56 eV below the given state, which may be short-lived.", "On PET-MAD 12 of 56 starts of O2* broke up, so it may split where it reaches the slab, as most of those starts put it in a ready hole in the layer. Its state is only the lowest that stayed whole."]}, "run_times": ["a search for a fragment's layers with the learned potential PET-MAD (220 atoms): 4,286 s on 16 vCPUs (AMD EPYC).", "anneals by molecular dynamics, and relaxations with a learned potential, and not DFT (124 atoms): 98 s on one shared H100.", "relaxations with a learned potential, and not DFT, 2 runs (124 to 126 atoms): 2 to 6 s each on one shared H100.", "rev-vdW-DF2 relaxation of a slab in our DFT code, 10 runs (124 to 126 atoms): 366 to 1,628 s each on 16 vCPUs (AMD EPYC, Intel Xeon).", "rev-vdW-DF2 single point on a slab in our DFT code, with a search for lower electronic states, 3 runs (124 to 126 atoms): 75 to 1,983 s each on 16 vCPUs (AMD EPYC, Intel Xeon).", "a search for a fragment's poses with the learned potential PET-MAD (102 atoms): 340 s on 16 vCPUs (AMD EPYC).", "a search for a fragment's poses among spectators with the learned potential PET-MAD (126 atoms): 696 s on 16 vCPUs (Intel Xeon).", "r²SCAN+rVV10 single point on a slab in our DFT code, with a search for lower electronic states, 2 runs (124 to 126 atoms): 368 to 959 s each on 16 vCPUs (AMD EPYC, Intel Xeon).", "optB88-vdW single point on a slab in our DFT code, with a search for lower electronic states, 2 runs (124 to 126 atoms): 65 to 83 s each on 16 vCPUs (AMD EPYC).", "RPBE single point on a slab in our DFT code, with a search for lower electronic states, 2 runs (124 to 126 atoms): 129 to 141 s each on 16 vCPUs (Intel Xeon).", "rev-vdW-DF2 force constants of an adsorbate by finite differences in our DFT code (126 atoms): 402 s on 16 vCPUs (AMD EPYC)."]}